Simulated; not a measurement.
{"property": "formation energy and charge levels of a defect in a 2D semiconductor or insulator", "host": "monolayer WS₂ (2H) under 2% biaxial compression", "formula": "WS2", "defect": "Fe on a site of W", "symbol": "Fe_W", "series": ["Atoms on a site of W, in monolayer WS₂ under 2% biaxial compression, with what is put in changing", "Fe_W in monolayer WS₂, with the biaxial strain changing"], "method": "Plane-wave PAW DFT in our DFT code, on a free-standing monolayer that repeats only in its plane, with no symmetry and no vibrations. r²SCAN+rVV10 made 81 rough relaxations in a cell of 48 sites at one k-point, from different sites, remade bonds, random moves and net spins, and from the lowest neutral shapes among 120 relaxations in a learned potential. The search had no starts from the learned potential PET-MAD. In 3,051 other cases its starts gave a neutral form over 0.1 eV (4% of a typical gap) below the other first starts' in 1.0%, and such a form of another defect in 2.4%. That test covered only neutral states. r²SCAN+rVV10 relaxed the lowest few at each charge in the main cell of 108 sites at Γ, and HSE06, which has no dispersion here, relaxed the lowest few of those, and each charge's shape at the next. r²SCAN+rVV10 also tried HSE06's lowest. rev-vdW-DF2 relaxed only r²SCAN+rVV10's lowest, or failing that HSE06's. Each of these three functionals has its own lattice, which is strained and held. Forces were brought under 0.025 eV/Å. The charges from −2 to +2 were tried. The screened hybrid is a single point on HSE06's structure. It is r²SCAN with a share of exact exchange that follows the sheet's calculated screening, from 7% at short range to 100% at long range. Spin–orbit coupling is only in the values that name it, which are single points with any moment along the normal. Each listed charge's lowest state in the main cell was tested by our DFT code's search for lower electronic states. A charged cell is corrected to a lone defect by our own form of the dielectric-slab correction (after Komsa and others, Phys. Rev. X 4, 031044), with r²SCAN+rVV10's static polarisabilities and the far atoms' potentials.", "lab_check_and_known_error": "This kind missed its lab check for levels, sites and ionisation energies, and passed it for the type of doping. The levels were measured by tunnelling in Mo and W dichalcogenides on substrates, while these sheets are free, and are themselves uncertain by 0.1 to 0.35 eV. With spin–orbit shifts added, HSE06's one-electron levels missed 21 measured depths by 0.30 eV on average (14% of the gap, against a mark of 10%), mostly by being shallower, and ordered 87% of clearly different pairs rightly. Its charge transition levels missed 12 by 0.29 eV (15%), the screened hybrid's by 0.27 (14%), and both ordered only 55% rightly. HSE06 had the measured type of doping in 24 of 26 cases, and the site, shape or spin in 10 of 14, some of them measured on thicker crystals, and two hosts' ionisation energies missed by 3% on average. Before doubtful measurements were set aside those were 25 of 29, 10 of 15 and, for three hosts, 6%. No formation energy was checked against a measurement. In r²SCAN+rVV10, and mostly in Mo and W dichalcogenides, a cell about twice as large moved formation energies and levels by 0.02 eV on average (under 1% of the mean energy or gap), though a shallow carrier's can move by 0.2. In that functional VASP repeated 49 formation energies to 0.02 eV on average (0.7% of their mean size), and 99 levels to under 0.01 eV (0.3% of the gap). In 59 cases from across this kind, a search with three times the starts found an HSE06 state that was over 0.1 eV lower (4% of a typical gap) at 10 of 195 charges, by up to 0.85 eV, though at none in a Mo or W dichalcogenide.", "definitions": "A defect counts as named while its guests stay near their sites and no other atom leaves its own by most of a bond. Other defects of the same atoms, such as swaps, weren't searched in full. Charge transition levels are thermodynamic, between the lowest shapes and spins found at each charge, and include the weakly screened energy of charging a sheet in vacuum. Of the band gaps, only the screened hybrid's and G₀W₀'s have that energy too, so a level just beyond another method's edge (a negative depth) can be inside a free sheet's gap. The screened hybrid's depths can be a few tenths of an eV too large, as its gap is mostly wider than G₀W₀'s and lacks spin–orbit coupling. A substrate or a dielectric would narrow the gap, and make donors and acceptors shallower. A carrier spreads over the cell if its mean weight on the outer half of the atoms is over 60% of that on all. A charge that is only such a carrier isn't counted, and a method that doesn't hold a charge has no value for its levels. A defect that is positive at mid-gap acts as a donor, and one that is negative as an acceptor, while a neutral one may still be a deep trap. There two charges are given where a level lies within 0.1 eV, and a neutral defect's spread carrier counts as given up. The screening length is 2π times the in-plane polarisability. One-electron levels are Kohn–Sham eigenvalues above that method's valence band, aligned by the far atoms with no charge correction. They're among the ten bands on either side of the last filled one, less those that spread over the cell. Without spin or spin–orbit coupling each holds two electrons. HSE06's solid reservoirs have r²SCAN+rVV10's cells, which are scaled to its own minimum unless they hold layers, chains or molecules. In a limit that is rich in one of the host's elements, the monolayer sets the other's, and no further compound is considered. A method in which the monolayer is unstable against its elements has no such limits. Heights count from the bent sheet, and nearest atoms are in Å from the defect's middle, with z along the normal. Moments are Hirshfeld's. A small v is a vacancy.", "notes": ["The functionals differ over magnetic metals, and HSE06 suits them least, so formation energies from metallic Fe are less sure, though the levels don't rest on that. In HSE06, r²SCAN+rVV10 and rev-vdW-DF2 that metal has 2.9, 2.6 and 2.1 μB, and a cohesion of 3.3, 4.9 and 5.0 eV an atom.", "Fe_W(+2) has opposed moments in HSE06, which favours them, so it may be a broken-symmetry stand-in for the true spin state. Its largest moment is 1.5 μB there, and 0.0 in r²SCAN+rVV10.", "Fe_W(+2) ended with other moments in the screened hybrid than it started with.", "Fe_W(+1) has opposed moments in HSE06, which favours them, so it may be a broken-symmetry stand-in for the true spin state. Its largest moment is 2.6 μB there, and 0.7 in r²SCAN+rVV10.", "Fe_W(0) has opposed moments in HSE06, which favours them, so it may be a broken-symmetry stand-in for the true spin state. Its largest moment is 3.3 μB there, and 1.9 in r²SCAN+rVV10.", "Fe_W(0) has its Fe 0.20 Å from the site in r²SCAN+rVV10, from which rev-vdW-DF2 starts, against HSE06's 0.00.", "Fe_W(-1) ended with other moments in rev-vdW-DF2 than it started with.", "In HSE06 the charge -2 is stable over less than 0.15 eV, which is within the method's error."], "host_values": {"lattice_constants_Å": {"HSE06": [3.096], "r²SCAN+rVV10": [3.107], "rev-vdW-DF2": [3.11]}, "bonds_in_HSE06_Å": {"W–S": [2.39]}, "band_gap_eV": {"HSE06": 2.55, "screened hybrid": 3.12, "r²SCAN+rVV10": 2.11, "rev-vdW-DF2": 1.87, "r²SCAN+rVV10 with spin–orbit coupling": 1.76}, "valence_band_from_the_vacuum_eV": {"HSE06": -6.03, "screened hybrid": -6.36, "r²SCAN+rVV10": -5.87, "rev-vdW-DF2": -5.84, "r²SCAN+rVV10 with spin–orbit coupling": -5.65}, "static_screening_length_in_r²SCAN+rVV10_Å": 36.9, "formation_energy_eV_per_formula_unit": {"HSE06": -2.7, "r²SCAN+rVV10": -2.5, "rev-vdW-DF2": -2.45}}, "formation_energy_when_neutral_eV": {"from bcc Fe and bcc W": {"HSE06": 3.56, "r²SCAN+rVV10": 3.38, "rev-vdW-DF2": 2.96}, "on the two limits": "They are lower bounds, since a guest's own compounds with the host's elements may form first, which can raise them by several eV.", "W-rich, with Fe from bcc Fe": {"HSE06": 3.56, "r²SCAN+rVV10": 3.38, "rev-vdW-DF2": 2.96}, "S-rich, with Fe from bcc Fe": {"HSE06": 0.86, "r²SCAN+rVV10": 0.87, "rev-vdW-DF2": 0.51}}, "charge_with_the_Fermi_level_at_mid_gap": {"HSE06": "0", "screened hybrid": "0", "r²SCAN+rVV10": "0", "rev-vdW-DF2": "0"}, "charges_stable_within_the_gap": {"HSE06": [1, 0, -1, -2], "screened hybrid": [1, 0, -1, -2]}, "charge_transition_levels": [{"transition": "(+2/+1)", "from_the_vacuum_eV": {"HSE06": -6.73, "screened hybrid": -6.53, "r²SCAN+rVV10": -6.39, "rev-vdW-DF2": -6.37, "r²SCAN+rVV10 with spin–orbit coupling": -6.38}, "above_the_valence_band_eV": {"HSE06": -0.7, "screened hybrid": -0.17, "r²SCAN+rVV10": -0.53, "rev-vdW-DF2": -0.52, "r²SCAN+rVV10 with spin–orbit coupling": -0.73}, "below_the_conduction_band_eV": {"HSE06": 3.25, "screened hybrid": 3.29, "r²SCAN+rVV10": 2.64, "rev-vdW-DF2": 2.4, "r²SCAN+rVV10 with spin–orbit coupling": 2.49}}, {"transition": "(+1/0)", "from_the_vacuum_eV": {"HSE06": -5.88, "screened hybrid": -5.68, "r²SCAN+rVV10": -5.46, "rev-vdW-DF2": -5.3, "r²SCAN+rVV10 with spin–orbit coupling": -5.45}, "above_the_valence_band_eV": {"HSE06": 0.15, "screened hybrid": 0.68, "r²SCAN+rVV10": 0.41, "rev-vdW-DF2": 0.54, "r²SCAN+rVV10 with spin–orbit coupling": 0.2}, "below_the_conduction_band_eV": {"HSE06": 2.4, "screened hybrid": 2.44, "r²SCAN+rVV10": 1.7, "rev-vdW-DF2": 1.33, "r²SCAN+rVV10 with spin–orbit coupling": 1.56}}, {"transition": "(0/-1)", "from_the_vacuum_eV": {"HSE06": -4.53, "screened hybrid": -4.52, "r²SCAN+rVV10": -4.49, "rev-vdW-DF2": -4.29, "r²SCAN+rVV10 with spin–orbit coupling": -4.49}, "above_the_valence_band_eV": {"HSE06": 1.5, "screened hybrid": 1.84, "r²SCAN+rVV10": 1.37, "rev-vdW-DF2": 1.56, "r²SCAN+rVV10 with spin–orbit coupling": 1.16}, "below_the_conduction_band_eV": {"HSE06": 1.05, "screened hybrid": 1.28, "r²SCAN+rVV10": 0.73, "rev-vdW-DF2": 0.32, "r²SCAN+rVV10 with spin–orbit coupling": 0.6}}, {"transition": "(-1/-2)", "from_the_vacuum_eV": {"HSE06": -3.49, "screened hybrid": -3.47, "r²SCAN+rVV10": -3.44, "rev-vdW-DF2": -3.27, "r²SCAN+rVV10 with spin–orbit coupling": -3.43}, "above_the_valence_band_eV": {"HSE06": 2.54, "screened hybrid": 2.89, "r²SCAN+rVV10": 2.43, "rev-vdW-DF2": 2.58, "r²SCAN+rVV10 with spin–orbit coupling": 2.22}, "below_the_conduction_band_eV": {"HSE06": 0.01, "screened hybrid": 0.24, "r²SCAN+rVV10": -0.32, "rev-vdW-DF2": -0.7, "r²SCAN+rVV10 with spin–orbit coupling": -0.46}}], "agreement_of_the_methods": "HSE06, r²SCAN+rVV10 and rev-vdW-DF2 agree on the sign of the formation energy from the elements, and span 0.60 eV, or 17% of the largest. HSE06, screened hybrid, r²SCAN+rVV10 and rev-vdW-DF2 agree on its charge at mid-gap. From the vacuum, the 4 functionals' (+2/+1) levels span 0.36 eV, or 14% of HSE06's gap. From the vacuum, the 4 functionals' (+1/0) levels span 0.58 eV, or 23% of HSE06's gap. From the vacuum, the 4 functionals' (0/-1) levels span 0.24 eV, or 9% of HSE06's gap. From the vacuum, the 4 functionals' (-1/-2) levels span 0.22 eV, or 9% of HSE06's gap.", "states": [{"charge": 2, "method": "HSE06", "net_spin_μB": 0, "structure": "One Fe lies on a site of W, with 6 S at 2.29 Å and 6 W at 3.11 Å.", "largest_moments_μB": ["Fe 1.46", "W -0.11", "W -0.11", "W -0.11", "W -0.11", "W -0.11", "W -0.11"], "Bader_charges_e": ["Fe +0.73"], "one_electron_levels_in_the_gap_eV": {"HSE06": ["0.98 (×2): up, empty, 50% on W, 40% on S, 9% on Fe", "1.05: up, empty, 56% on W, 36% on S, 8% on Fe", "1.32 (×2): up, empty, 63% on S, 32% on Fe, 5% on W", "1.11: down, empty, 46% on W, 30% on S, 23% on Fe", "1.70 (×2): down, empty, 42% on Fe, 31% on S, 27% on W", "2.42: down, empty, 56% on W, 44% on S", "2.50 (×2): down, empty, 52% on Fe, 43% on S, 6% on W"], "r²SCAN+rVV10 with spin–orbit coupling": ["0.49 (×2): empty", "0.56 (×2): empty", "0.67 (×2): empty", "0.99 (×2): empty", "1.02 (×2): empty"]}, "charge_correction_eV": 3.19, "nearest_atoms": ["Fe 0.00 0.00 0.00", "S 0.00 1.72 1.51", "S 1.49 -0.86 1.51", "S 1.49 -0.86 -1.51", "S 0.00 1.72 -1.51", "S -1.49 -0.86 1.51", "S -1.49 -0.86 -1.51", "W -1.55 2.69 0.00", "W 1.56 -2.69 0.00", "W 3.11 -0.01 0.00", "W 1.55 2.69 0.00", "W -3.11 -0.01 0.00", "W -1.56 -2.69 0.00"]}, {"charge": 1, "method": "HSE06", "net_spin_μB": 1, "structure": "One Fe lies 0.10 Å sideways from a site of W, with 6 S at 2.29 (×4) and 2.46 (×2) Å and 6 W at 3.04 (×2), 3.09 (×2) and 3.20 (×2) Å.", "largest_moments_μB": ["Fe 2.58", "W -0.19", "W -0.19", "W -0.18", "W -0.18", "W -0.17", "W -0.17"], "Bader_charges_e": ["Fe +0.91"], "one_electron_levels_in_the_gap_eV": {"HSE06": ["1.12: up, empty, 52% on W, 41% on S, 7% on Fe", "1.17: up, empty, 53% on W, 41% on S, 6% on Fe", "1.20: up, empty, 68% on S, 27% on Fe, 5% on W", "1.34: up, empty, 56% on W, 38% on S, 6% on Fe", "1.81: down, empty, 39% on Fe, 33% on W, 28% on S", "2.28: down, empty, 37% on Fe, 34% on S, 29% on W", "2.34: down, empty, 39% on Fe, 33% on S, 28% on W"], "r²SCAN+rVV10 with spin–orbit coupling": ["0.26: filled", "0.70: empty", "0.84: empty", "0.88: empty", "0.96 (×2): empty", "1.10: empty", "1.21: empty", "1.37: empty", "1.53: empty"]}, "charge_correction_eV": 0.79, "nearest_atoms": ["Fe 0.00 0.00 0.00", "S -0.06 1.70 -1.54", "S -0.06 1.70 1.54", "S 1.44 -0.91 1.54", "S 1.44 -0.91 -1.54", "S -1.65 -0.95 1.56", "S -1.65 -0.95 -1.56", "W 1.47 2.66 0.00", "W 3.04 -0.05 0.00", "W -1.62 2.64 0.00", "W 1.48 -2.72 0.00", "W -1.66 -2.73 0.00", "W -3.20 -0.08 0.00"], "next_states_found": [{"higher_by_eV": {"HSE06": 0.23}, "net_spin_μB": 1, "structure": "One Fe lies 0.11 Å sideways from a site of W, with 6 S at 2.26 (×2) and 2.29 (×4) Å and 6 W at 3.03 (×2), 3.08 (×2) and 3.22 (×2) Å."}, {"higher_by_eV": {"HSE06": 0.54}, "net_spin_μB": 3, "structure": "One Fe lies 0.23 Å sideways from a site of W, with 6 S at 2.26 (×2), 2.30 (×2) and 2.50 (×2) Å and 6 W at 2.91, 2.98, 3.02, 3.20, 3.28 and 3.38 Å."}]}, {"charge": 0, "method": "HSE06", "net_spin_μB": 2, "structure": "One Fe lies on a site of W, with 6 S at 2.40 Å and 6 W at 3.11 Å.", "largest_moments_μB": ["Fe 3.31", "W -0.23", "W -0.23", "W -0.23", "W -0.23", "W -0.23", "W -0.23"], "Bader_charges_e": ["Fe +1.07"], "one_electron_levels_in_the_gap_eV": {"HSE06": ["0.16 (×2): up, filled, 80% on S, 14% on Fe, 6% on W", "1.34 (×2): up, empty, 53% on W, 41% on S, 6% on Fe", "1.62: up, empty, 56% on W, 39% on S, 5% on Fe"], "r²SCAN+rVV10 with spin–orbit coupling": ["0.32: filled", "0.46: filled", "0.88: empty", "1.00: empty", "1.16: empty", "1.33: empty", "1.51: empty", "1.62: empty"]}, "nearest_atoms": ["Fe 0.00 0.00 0.00", "S 0.00 1.81 -1.58", "S 1.57 -0.91 -1.58", "S -1.57 -0.91 1.58", "S 0.00 1.82 1.58", "S 1.57 -0.91 1.58", "S -1.57 -0.91 -1.58", "W -3.11 -0.02 0.00", "W -1.58 -2.68 0.00", "W -1.53 2.71 0.00", "W 1.58 -2.68 0.00", "W 3.11 -0.02 0.00", "W 1.54 2.71 0.00"], "next_states_found": [{"higher_by_eV": {"HSE06": 0.36}, "net_spin_μB": 2, "structure": "One Fe lies 0.15 Å sideways from a site of W, with 6 S at 2.28 (×2), 2.30 (×2) and 2.47 (×2) Å and 6 W at 2.99, 3.01, 3.05, 3.17 (×2) and 3.27 Å."}, {"higher_by_eV": {"HSE06": 0.76}, "net_spin_μB": 0, "structure": "One Fe lies 0.25 Å sideways from a site of W, with 6 S at 2.21 (×2) and 2.29 (×4) Å and 6 W at 2.90 (×2), 3.06 (×2) and 3.37 (×2) Å."}]}, {"charge": -1, "method": "HSE06", "net_spin_μB": 3, "structure": "One Fe lies 0.07 Å sideways from a site of W, with 6 S at 2.41 Å and 6 W at 3.07 (×2), 3.10 (×2) and 3.18 (×2) Å.", "largest_moments_μB": ["Fe 3.40", "W -0.24", "W -0.24", "W -0.18", "W -0.18", "S 0.07", "S 0.07"], "Bader_charges_e": ["Fe +1.11"], "one_electron_levels_in_the_gap_eV": {"HSE06": ["0.30: up, filled, 79% on S, 14% on Fe, 6% on W", "0.39: up, filled, 81% on S, 13% on Fe, 6% on W", "0.87: up, filled, 54% on W, 41% on S, 5% on Fe", "1.59: up, empty, 51% on W, 43% on S, 6% on Fe", "1.68: up, empty, 55% on W, 39% on S, 5% on Fe", "0.07: down, filled, 49% on W, 35% on S, 16% on Fe", "0.16: down, filled, 60% on W, 31% on S, 9% on Fe", "0.32: down, filled, 53% on W, 32% on S, 16% on Fe"], "r²SCAN+rVV10 with spin–orbit coupling": ["0.19: filled", "0.55 (×2): filled", "0.72: filled", "1.08: empty", "1.13: empty"]}, "charge_correction_eV": 0.84, "nearest_atoms": ["Fe 0.00 0.00 0.00", "S 0.07 1.82 1.57", "S 0.07 1.82 -1.57", "S 1.61 -0.85 1.57", "S 1.61 -0.85 -1.57", "S -1.56 -0.90 1.59", "S -1.56 -0.90 -1.59", "W -3.07 0.00 0.00", "W -1.54 -2.65 0.00", "W -1.45 2.74 0.00", "W 1.65 -2.62 0.00", "W 1.64 2.72 0.00", "W 3.18 0.07 0.00"], "next_states_found": [{"higher_by_eV": {"HSE06": 0.51}, "net_spin_μB": 5, "structure": "One Fe lies 0.15 Å sideways from a site of W, with 6 S at 2.34 (×2) and 2.45 (×4) Å and 6 W at 2.97, 3.05, 3.08, 3.14 and 3.27 (×2) Å."}]}, {"charge": -2, "method": "HSE06", "net_spin_μB": 4, "structure": "One Fe lies 0.05 Å sideways from a site of W, with 6 S at 2.40 Å and 6 W at 3.07 (×2) and 3.14 (×4) Å.", "largest_moments_μB": ["Fe 3.51", "W -0.21", "W -0.21", "S 0.13", "S 0.13", "W 0.08", "W 0.08"], "Bader_charges_e": ["Fe +1.16"], "one_electron_levels_in_the_gap_eV": {"HSE06": ["0.51: up, filled, 79% on S, 15% on Fe, 6% on W", "0.59: up, filled, 80% on S, 14% on Fe, 6% on W", "1.05: up, filled, 52% on W, 43% on S, 5% on Fe", "1.16: up, filled, 54% on W, 41% on S, 5% on Fe", "1.82: up, empty, 53% on W, 42% on S, 6% on Fe", "0.31: down, filled, 49% on W, 36% on S, 15% on Fe", "0.46: down, filled, 55% on W, 32% on S, 13% on Fe", "0.58: down, filled, 45% on W, 34% on S, 21% on Fe"], "r²SCAN+rVV10 with spin–orbit coupling": ["0.00: filled", "0.27: filled", "0.42: filled", "0.76 (×2): filled", "0.90: filled", "1.04: filled", "1.28: empty"]}, "charge_correction_eV": 3.33, "nearest_atoms": ["Fe 0.00 0.00 0.00", "S 1.57 -0.91 1.57", "S 1.57 -0.91 -1.57", "S 0.06 1.81 1.58", "S 0.06 1.81 -1.58", "S -1.54 -0.96 1.58", "S -1.54 -0.96 -1.57", "W -1.46 2.70 0.00", "W -3.07 -0.08 0.00", "W 1.58 -2.72 0.00", "W 3.14 -0.01 0.00", "W 1.62 2.69 0.00", "W -1.52 -2.75 0.00"]}], "lowest_neutral_shapes_of_the_search": [{"method": "r²SCAN+rVV10, roughly, in the small cell", "above_the_lowest_eV": 0.0, "net_spin_μB": 2, "structure": "One Fe lies 0.20 Å sideways from a site of W, with 6 S at 2.26 (×2), 2.29 (×2), 2.47 and 2.51 Å and 6 W at 2.93, 3.00, 3.03, 3.21 (×2) and 3.32 Å."}, {"method": "r²SCAN+rVV10, roughly, in the small cell", "above_the_lowest_eV": 0.24, "net_spin_μB": 0, "structure": "One Fe lies 0.26 Å sideways from a site of W, with 6 S at 2.21 (×2) and 2.30 (×4) Å and 6 W at 2.91 (×2), 3.07, 3.09 and 3.38 (×2) Å."}, {"method": "r²SCAN+rVV10, roughly, in the small cell", "above_the_lowest_eV": 0.38, "net_spin_μB": 0, "structure": "One Fe lies 0.23 Å along the normal and 0.20 Å sideways from a site of W, with 5 S at 2.20 (×3) and 2.27 (×2) Å and 6 W at 2.94 (×2), 3.11 (×2) and 3.29 (×2) Å. From it, that site's other neighbours are 1 S at 3.04 Å."}], "run_times": ["r²SCAN+rVV10 single point in our DFT code (48 atoms): 15 s on 4 vCPUs (AMD EPYC).", "r²SCAN+rVV10 rough relaxations of the search, up to eight in turn, in our DFT code, 21 runs (48 atoms): 41 to 1,446 s each on 4 vCPUs (AMD EPYC 9755).", "relaxations with a learned potential, and not DFT (48 atoms): 7 s on one shared H100.", "r²SCAN+rVV10 single point in our DFT code, 7 runs (108 atoms): 55 to 153 s each on 16 vCPUs (AMD EPYC 9755, Intel Xeon).", "r²SCAN+rVV10 relaxation in our DFT code, 15 runs (108 atoms): 74 to 276 s each on 16 vCPUs (AMD EPYC 9755, Intel Xeon 6975P-C, Intel Xeon Platinum 8488C).", "HSE06 single point in our DFT code (108 atoms): 9 s on one H200.", "HSE06 relaxation in our DFT code, 14 runs (108 atoms): 11 to 29 s each on one H100.", "HSE06 search for a lower electronic state in our DFT code, 7 runs (108 atoms): 35 to 76 s each on one H100.", "r²SCAN+rVV10 search for a lower electronic state in our DFT code, 7 runs (108 atoms): 299 to 858 s each on 16 vCPUs (AMD EPYC 9755, Intel Xeon 6975P-C).", "screened hybrid single point in our DFT code (108 atoms): 30 s on one H100.", "screened hybrid single point with a search for a lower electronic state in our DFT code, 5 runs (108 atoms): 86 to 147 s each on one H100.", "rev-vdW-DF2 single point in our DFT code (108 atoms): 51 s on 16 vCPUs (AMD EPYC 9755).", "rev-vdW-DF2 relaxation with a search for a lower electronic state in our DFT code, 5 runs (108 atoms): 70 to 345 s each on 16 vCPUs (AMD EPYC 9755, Intel Xeon 6975P-C).", "r²SCAN+rVV10 spin–orbit single point in our DFT code (108 atoms): 12 s on one H100.", "r²SCAN+rVV10 spin–orbit single point with a search for a lower electronic state in our DFT code, 5 runs (108 atoms): 19 to 66 s each on one H100."]}